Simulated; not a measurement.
{"formula": "Sr2SnO4", "space_group": "P4_2/ncm", "property": "Seebeck coefficient against doping and temperature", "of": {"carriers": "holes"}, "method": {"name": "Boltzmann equation at a constant relaxation time, on r²SCAN's bands with spin–orbit coupling", "program": "The DFT code and BoltzTraP2 26.3.1", "known_error": "In our only tests with gaps over 1 eV in r²SCAN, on three oxides and TiCoSb, whose gaps reach 2.2 eV, it fell short of all 14 measured coefficients, typically by a third. Our checks add no k-points between the lines that a note describes, so a value can occasionally be off by several times what they show, above all where many bands cross near an edge, as in a supercell."}, "notes": ["Each mass is that of one parabolic band with as many holes and the same conductivity or Seebeck coefficient.", "The values without an axis are for grains of all orientations side by side.", "While one sign of carrier conducts, the coefficient depends on how the relaxation time changes with energy, and not on its length. The second set of values has scattering in proportion to the density of states, which in doped crystals missed measurements by more, nearly always falling short, and sometimes had the wrong sign.", "Doping only moves the Fermi level in the static crystal's bands, which is crude at 10²¹ per cm³. Phonon drag and polarons are left out, and whether the crystal can be so doped or so heated isn't calculated.", "The remaining notes are on the crystal's structure and ground state.", "The gap in r²SCAN is typically 20 to 30% too narrow, by our tests."], "caution": "Some of these results are doubtful; see the notes after them.", "values": {"net_doping_per_cm3": [1e+18, 1e+19, 1e+20, 1e+21], "seebeck_coefficient_microvolt_per_K": {"300 K": [728, 530, 337, 166], "600 K": [822, 624, 426, 231], "900 K": [871, 672, 474, 278]}, "seebeck_coefficient_with_scattering_by_density_of_states_microvolt_per_K": {"300 K": [611, 413, 219, 50], "600 K": [732, 534, 336, 147], "900 K": [798, 600, 402, 209]}, "seebeck_coefficient_by_axis_microvolt_per_K": {"a": {"300 K": [755, 557, 363, 183], "600 K": [839, 641, 443, 247], "900 K": [889, 691, 493, 296]}, "c": {"300 K": [704, 506, 313, 146], "600 K": [800, 601, 404, null], "900 K": [null, null, null, null]}}, "conductivity_over_relaxation_time_1e18_per_ohm_m_s": {"300 K": [0.0054, 0.054, 0.52, 4.2], "600 K": [0.0029, 0.029, 0.28, 2.6], "900 K": [0.002, 0.02, 0.2, 1.9]}, "conductivity_over_relaxation_time_by_axis_1e18_per_ohm_m_s": {"a": {"300 K": [0.0038, 0.038, 0.38, 3.3], "600 K": [0.0024, 0.024, 0.24, 2.2], "900 K": [0.0019, 0.019, 0.19, 1.8]}, "c": {"300 K": [0.0086, 0.086, 0.81, 5.9], "600 K": [0.0038, 0.038, 0.37, null], "900 K": [null, null, null, null]}}, "fermi_level_below_the_valence_band_top_eV": {"300 K": [-0.15, -0.09, -0.03, 0.04], "600 K": [-0.38, -0.26, -0.14, -0.02], "900 K": [-0.63, -0.45, -0.27, -0.09]}, "conductivity_mass_in_electron_masses": {"300 K": [5.2, 5.2, 5.4, 6.8], "600 K": [9.8, 9.8, 9.9, 11], "900 K": [14, 14, 14, 15]}, "seebeck_mass_in_electron_masses": {"300 K": [6.2, 6.2, 6.4, 7.1], "600 K": [6.4, 6.4, 6.4, 6.2], "900 K": [6.2, 6.2, 6.2, 6.1]}, "highest_power_factor_over_relaxation_time_1e10_W_per_m_K2_s": {"300 K": 11, "600 K": 14, "900 K": 15}, "doping_at_that_power_factor_per_cm3": {"300 K": 1e+21, "600 K": 1e+21, "900 K": 1e+21}, "seebeck_coefficient_at_that_power_factor_microvolt_per_K": {"300 K": 168, "600 K": 231, "900 K": 278}, "gap_of_these_bands_eV": 3.62}, "structure": {"origin_choice": 2, "cell": {"a": 5.773, "c": 12.502}, "sites": [["Sr", "8i", 0.0116, 0.0116, 0.1468], ["Sn", "4c", 0, 0, 0.5], ["O", "4a", 0.75, 0.25, 0], ["O", "4e", 0.25, 0.25, 0.4753], ["O", "8i", 0.0364, 0.0364, 0.6628]], "relaxed_in": "r²SCAN", "starting_structure": "a calculated one from the Materials Project"}, "ground_state": {"method": "r²SCAN", "program": "dft", "energy_above_hull_meV_per_atom": 0, "magnetic_order": "none"}, "notes_on_the_results": {"notes": ["The holes are so heavy that they may hop rather than move in bands, which the calculation assumes.", "The bands have a gap of 3.62 eV, against a gap of 3.62 eV without spin–orbit coupling.", "The sums count the calculated bands' states within 1.2 eV of the band edges, with BoltzTraP2's limit on the Fermi function's argument (fd._FD_XMAX) set to 60. For the second set, our script finds the mean squared velocity at each energy in bins of 0.005 meV, on up to eight randomly shifted k-meshes.", "BoltzTraP2 interpolated the bands from 378 k-points that symmetry leaves distinct, and misses further points near the edges by about 1 meV. The crystal's lattice planes lie up to 12.5 Å apart, so each k-point near a band edge was put on a line of 16 across the zone, at right angles to those planes. As a check, the sums were repeated with lines of half as many, and with a Fourier series that is smoother from one line to the next, each time with other random shifts. That changes the given tables of Seebeck coefficients and conductivities by 5% or less, with a coefficient's size taken as at least 86 μV/K and at most 500. Any that it changes by over 5%, or doesn't give, is null, as is an axis's coefficient wherever its conductivity is. So is any mass or power factor that rests on one, or itself changes by over 10%, or whose best doping isn't settled.", "The highest power factor is sought among the dopings of 10¹⁷ to 10²¹ per cm³ that give the coefficient the carriers' own sign, and leave the Fermi level within 0.5 eV of the gap. At 600 and 900 K it is still rising at one of those limits.", "The remaining notes are on the crystal's structure and ground state.", "The crystal's relaxation began in space group Pccn with 28 atoms in the primitive cell, and ended within 0.03 Å of the higher symmetry of space group P4_2/ncm."]}, "run_times": {"this_property": ["r²SCAN+SOC single point with band energies, 3 runs (28 atoms, 24 k-points): from 34 s (bands at 29 k-points) to 56 s (bands at 55 k-points) on 16 vCPUs (AMD EPYC), summing to 2.1 min.", "r²SCAN+SOC single point with band energies, 2 runs (28 atoms, 24 k-points): 4.2 min (bands at 151 k-points) and 6.5 min (bands at 150 k-points) on 16 vCPUs (Intel Xeon).", "BoltzTraP2, band interpolation and Boltzmann transport, 3 runs (28 atoms, 27 bands): from 38 s (204 irreducible k-points) to 44 s (378 irreducible k-points) on 4 vCPUs (Intel Xeon), summing to 2.0 min.", "Together these used 3.6 vCPU-hours."]}}